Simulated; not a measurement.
{"formula": "La3AlSn", "space_group": "C2/m", "property": "plasma frequency and Fermi velocity", "method": {"name": "r²SCAN", "program": "The DFT code and BoltzTraP2 26.3.1", "known_error": "In our tests on 28 metals, its plasma frequencies missed the measured ones by 13% in the median and were mostly too high, most of all in the magnets Fe and FeSn, at 1.7 and 2.6 times the measured."}, "notes": ["BoltzTraP2 interpolated the bands from 481 irreducible k-points. The sums over the Fermi surface are at 300 K, without spin–orbit coupling. The plasma frequency is Drude's, unscreened. All electrons are taken to have one mean free path λ, which isn't calculated. Correlations that make electrons heavier are left out.", "These are the figures of the magnetic order that is given, and can change much with that order.", "The remaining notes are on the crystal's structure and ground state.", "r²SCAN can give a metal moments that are too large, or that the real one lacks, and can choose the wrong order."], "caution": "The crystal's structure or ground state is in some doubt; see the notes after the results.", "structure": {"cell": {"a": 16.828, "b": 4.371, "c": 9.03, "beta": 95.67}, "sites": [["La", "4i", 0.0472, 0, 0.1741], ["La", "4i", 0.2382, 0, 0.8125], ["La", "4i", 0.4051, 0, 0.4456], ["Al", "4i", 0.2136, 0, 0.4342], ["Sn", "4i", 0.3931, 0, 0.0768]], "relaxed_in": "r²SCAN", "starting_structure": "a calculated one from the Alexandria database"}, "values": {"plasma_frequency_eV": 1.52, "rms_fermi_velocity_1e5_m_per_s": 2.31, "resistivity_times_mean_free_path_1e-16_ohm_m2": 55.2, "lowest_plasma_frequency_eV": 1.18, "highest_plasma_frequency_eV": 1.89, "resistivity_times_mean_free_path_along_best_axis_1e-16_ohm_m2": 40.1, "resistivity_times_mean_free_path_along_worst_axis_1e-16_ohm_m2": 79.7, "spin_polarisation_of_current_percent": 39}, "ground_state": {"method": "r²SCAN", "program": "dft", "energy_above_hull_meV_per_atom": 78, "magnetic_order": "ferromagnetic", "kind_of_order_is_decided_in_this_method": false}, "notes_on_the_results": {"notes": ["The plasma frequency is 1.89 eV along b, 1.39 along a and 1.18 normal to the ab plane, with a root mean square of 1.52.", "The resistivity times λ is 40.1 × 10⁻¹⁶ Ω m² along b, 59.1 at 8° from the normal to the bc plane and 79.7 at 8° from c, with a harmonic mean of 55.2.", "The mean plasma frequency is 1.26 eV for the majority spin and 0.84 eV for the minority spin, which add in squares. In these sums the two spins have 0.39 and 0.15 states per eV and atom, with root-mean-square velocities of 2.26 and 2.42 × 10⁵ m/s. With one relaxation time, the current's spin polarisation is 39%, in favour of the majority spin.", "The remaining notes are on the crystal's structure and ground state.", "The magnetic order is undecided, since the lowest states are too close to rank with confidence."]}, "run_times": {"this_property": ["r²SCAN single point with band energies, 5 runs (10 atoms, 288 k-points, spin-polarised): from 47 s (bands at 180 k-points) to 2.2 min (bands at 481 k-points) on 16 vCPUs, summing to 8.4 min.", "BoltzTraP2, band interpolation and Boltzmann transport, 3 runs (10 atoms): from 4 s (16 bands, 69 irreducible k-points) to 5 s (18 bands, 481 irreducible k-points) on 4 vCPUs (Intel Xeon), summing to 13 s.", "Together these used 2.3 vCPU-hours."]}}